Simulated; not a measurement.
{"formula": "NiAl2", "space_group": "I4/mmm", "property": "relaxed structure and formation energy", "method": {"name": "r²SCAN", "program": "dft", "known_error": "On alloys and other crystals with few anions or none in our tests, it missed measured formation enthalpies by 0.05 eV per atom and volumes by 1.5% on average. Its competing phases and elements may have used one too. Put on one zero, their energies agreed within 0.13 meV per atom in nine of ten, but about one magnetic run in fifty ended in another state."}, "notes": ["A learned potential took the relaxation's first steps, and DFT finished it. No distortion of lower symmetry was looked for, except any that an order of spins or orbitals brings, so the crystal may be unstable against one.", "The hull is built from a list of measured and predicted phases of these elements, in the same method. Most of those were relaxed by a learned potential and then loosely by DFT, which in a few left the potential's cell as it was.", "In our tests the cohesive energies of 22 transition metals missed by 0.4 eV per atom on average, and a compound carries its elements' errors in proportion.", "The states at the Fermi level are averaged over about 0.1 eV.", "A label such as Al1 counts that element's sites, in the structure's order.", "The formation energy is relative to ferromagnetic fcc Ni and fcc Al."], "values": {"formation_energy_eV_per_atom": -0.479, "energy_above_hull_meV_per_atom": 59, "cohesive_energy_eV_per_atom": 4.42, "band_gap_eV": 0.0, "states_at_fermi_level_per_eV_per_atom": 0.37, "unenhanced_sommerfeld_coefficient_mJ_per_K2_per_mol_of_atoms": 0.88, "density_g_per_cm3": 4.19, "volume_Å3_per_atom": 14.89, "magnetic_order": "none", "dimensions_of_bonding": 3, "is_polar": false, "nearest_neighbours_Å": {"Ni–Al": 2.4}, "neighbours": {"Ni": "8 Al (4 at 2.40 and 4 at 2.48 Å) and 1 Ni at 2.64 Å", "Al1": "4 Ni at 2.40 Å and 6 Al (2 at 2.79 and 4 at 2.83 Å)", "Al2": "4 Ni at 2.48 Å and 6 Al (2 at 2.79 and 4 at 2.83 Å)"}, "lowest_mixture_of_other_formulas": [{"formula": "Ni2Al3", "space_group": "P-3m1", "share_of_atoms": 0.556, "formation_energy_eV_per_atom": -0.64, "structure_is_from": "the Materials Project"}, {"formula": "NiAl3", "space_group": "Pnma", "share_of_atoms": 0.444, "formation_energy_eV_per_atom": -0.412, "structure_is_from": "the Materials Project"}], "energy_above_that_mixture_meV_per_atom": 59}, "structure": {"cell": {"a": 3.998, "c": 11.176}, "sites": [["Ni", "4e", 0, 0, 0.1182], ["Al", "4c", 0, 0.5, 0], ["Al", "4d", 0, 0.5, 0.25]], "relaxed_in": "r²SCAN", "before_relaxation": {"source": "a calculated one from the Alexandria database", "space_group": "I4/mmm", "cell": {"a": 4.021, "c": 11.296}, "sites": [["Ni", "4e", 0, 0, 0.1188], ["Al", "4c", 0, 0.5, 0], ["Al", "4d", 0, 0.5, 0.25]]}}, "notes_on_the_results": {"notes": ["Another structure of this formula, one built by analogy with a form of PdAl₂, in space group Fm-3m, lies 30 meV per atom above the crystal.", "The relaxed crystal is itself among the listed phases, one from Alexandria.", "No lower state came from starting with parallel or opposed spins."]}, "run_times": {"relaxation_and_ground_state": ["The learned potential PET-OMat, first guess at the structure, which DFT may not use (6 atoms): 9 s on 4 vCPUs (AMD EPYC).", "r²SCAN single point, 12 runs: from 6 s (6 atoms, 100 k-points, spin-polarised) to 13 s (12 atoms, 200 k-points, spin-polarised, light settings) on 4 vCPUs (AMD EPYC), summing to 1.8 min.", "r²SCAN relaxation (6 atoms, 400 k-points, 6 steps): 9 s on 4 vCPUs (AMD EPYC).", "r²SCAN relaxation (6 atoms, 972 k-points, 4 steps): 6 s on 16 vCPUs (AMD EPYC).", "r²SCAN single point with band energies (6 atoms, 512 k-points, bands at 210 k-points): 10 s on 4 vCPUs (AMD EPYC).", "Together these used 10 vCPU-minutes."]}}